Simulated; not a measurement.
{"formula": "YNiSi3", "space_group": "Cmmm", "property": "sound speeds, the Debye temperature, and rough estimates of the thermal conductivity", "method": {"name": "Christoffel's equation for sound, starting from the crystal as relaxed in revPBE", "program": "dft", "run_in": "revPBE", "by_quantity": ["Debye temperature, longitudinal speed of sound, transverse speed of sound: revPBE, from the elastic constants"], "in_general": "The elastic constants, from strained cells in the ground state's own method, give the speeds and the Debye temperature. Cahill's model gives the conductivity of a glass, and Slack's formula a rough one for the crystal, with no scattering calculated and the anharmonicity guessed from Poisson's ratio. In our test on 51 measured crystals, with r²SCAN's elastic constants, Slack's was typically off by a factor of 2.6, either way. The ground state's own program gives the stresses. Our own scripts fit the elastic constants to them, and apply the published formulas."}, "caution": "Some of these results are doubtful; see the notes after them.", "values": {"longitudinal_sound_speed_of_a_polycrystal_in_km/s": 7.0, "shear_sound_speed_of_a_polycrystal_in_km/s": 4.23, "Debye_mean_of_the_sound_speeds_in_km/s": 4.67, "highest_sound_speed_in_any_direction_in_km/s": 7.86, "lowest_sound_speed_in_any_direction_in_km/s": 3.96, "acoustic_impedance_of_a_polycrystal_in_MRayl": 32.3, "Debye_temperature_from_the_elastic_constants_in_K": 544, "least_lattice_thermal_conductivity_at_300_K_by_Cahill's_model_in_W/(m_K)": 1.1, "lattice_thermal_conductivity_at_300_K_by_Slack's_formula_in_W/(m_K)": null}, "structure": {"cell": {"a": 3.958, "b": 21.137, "c": 3.984}, "sites": [["Y", "4i", 0, 0.169, 0], ["Ni", "4j", 0, 0.3901, 0.5], ["Si", "4i", 0, 0.444, 0], ["Si", "4j", 0, 0.056, 0.5], ["Si", "4j", 0, 0.2822, 0.5]], "relaxed_in": "revPBE", "starting_structure": "a calculated one from the Materials Project"}, "notes_on_the_results": {"notes": ["Sound, from the elastic constants by the DFT code's revPBE: in a polycrystal 7.00 km/s lengthwise and 4.23 in shear, from a bulk modulus of 116 GPa, a shear modulus of 82.7 GPa and a density of 4.62 g/cm³. Its acoustic impedance is 32.3 MRayl.", "The three waves' speeds in km/s are 6.92, 4.40 and 3.96 along a; 7.86, 4.40 and 4.15 along b; 6.56, 4.15 and 3.96 along c. Over all directions they range from 3.96 to 7.86.", "Debye temperature: 544 K, from a mean speed of 4.67 km/s, which is over the single crystal's directions and weights the slowest waves most.", "Cahill's model gives 1.10 W/(m K) at 300 K for the conductivity that its lattice would have as a glass, which is roughly the least that it could have.", "In revPBE it is a metal, whose electrons carry and scatter heat, so Slack's estimate is left out.", "A strain moves atoms by up to 0.09 Å, so a constant may depend on the strain's size."]}, "run_times": {"this_calculation": ["revPBE relaxation in a fixed cell for the elastic constants, 7 runs (10 atoms, 17×17×17 k-mesh): from 66 s to 4.9 min (both of those: 4 steps) on 16 vCPUs, summing to 20 min.", "revPBE single point for the elastic constants (10 atoms, 17×17×17 k-mesh): 17 s on 16 vCPUs (AMD EPYC).", "Together these used 5.5 vCPU-hours."]}}